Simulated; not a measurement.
{"formula": "K3NdV2O8", "space_group": "P2_1/m", "property": "dielectric response", "method": {"name": "r²SCAN perturbation theory, at 0 K", "program": "our DFT code", "known_error": "In our tests against measurements, in r²SCAN, electronic permittivities under 5, in transition metals' compounds, were typically 10% off (4 crystals); in oxides with 4f in the core, three electronic ones were within 7%."}, "notes": ["The indices and the reflectance, at normal incidence, hold well below the gap and above the vibrations, and the polarisability is by Clausius and Mossotti's relation. A single permittivity is a mean over directions, and the single index and the reflectance follow from the mean electronic permittivity. The principal indices are listed lowest first, and the birefringence is their spread.", "Tensors have x along a and y in the plane of a and b, and a Born tensor is that of the atom at its site's listed position, with a row for each direction of the field. An element's sites are numbered in the structure's order.", "The listed frequencies are harmonic, at Γ and transverse, with each degenerate set given once, and a negative one is imaginary. Stability away from Γ wasn't calculated.", "The remaining notes are on the crystal's structure and ground state.", "Nd is calculated as trivalent, with its 4f electrons held in the core, so their moment and levels are left out. Its PAW file is pslibrary's, regenerated with an added f projector that was set by agreement with VASP.", "The gap in r²SCAN is usually too narrow, but the 4f levels that are left out, above all Pr's and Tb's, can really lie inside a wide gap, and make the real one narrower still."], "caution": "Some of these results are doubtful; see the notes after them.", "structure": {"cell": {"a": 7.532, "b": 5.927, "c": 9.912, "beta": 90.72}, "sites": [["K", "2e", 0.0052, 0.25, 0.1911], ["K", "2e", 0.3129, 0.25, 0.9198], ["K", "2e", 0.8643, 0.25, 0.5875], ["Nd", "2e", 0.507, 0.25, 0.2921], ["V", "2e", 0.3062, 0.25, 0.5763], ["V", "2e", 0.7416, 0.25, 0.9134], ["O", "2e", 0.2088, 0.25, 0.4196], ["O", "2e", 0.5266, 0.25, 0.5437], ["O", "2e", 0.6726, 0.25, 0.0779], ["O", "2e", 0.9636, 0.25, 0.9073], ["O", "4f", 0.2497, 0.0129, 0.6652], ["O", "4f", 0.3386, 0.5127, 0.1672]], "relaxed_in": "r²SCAN", "starting_structure": "a calculated one from the Materials Project"}, "values": {"static_permittivity": null, "electronic_permittivity": 3.22, "ionic_permittivity": null, "refractive_index": 1.79, "principal_refractive_indices": [1.742, 1.818, 1.819], "birefringence": 0.077, "reflectance_below_the_gap": 0.081, "electronic_polarisability_Å3_per_formula_unit": 22.4, "static_permittivity_tensor": null, "electronic_permittivity_tensor": [[3.04, 0, 0], [0, 3.3, 0], [0, 0, 3.31]], "born_charges_e": [{"site": "K1", "mean": 1.3, "tensor": [[1.38, 0, 0.11], [0, 1.22, 0], [0.05, 0, 1.29]]}, {"site": "K2", "mean": 1.18, "tensor": [[1.27, 0, -0.01], [0, 1.13, 0], [0.04, 0, 1.15]]}, {"site": "K3", "mean": 1.21, "tensor": [[1.44, 0, 0.04], [0, 1.13, 0], [-0.01, 0, 1.07]]}, {"site": "Nd", "mean": 4.44, "tensor": [[3.36, 0, -0.02], [0, 4.88, 0], [0.4, 0, 5.09]]}, {"site": "V1", "mean": 3.13, "tensor": [[2.53, 0, -0.07], [0, 3.5, 0], [-0.41, 0, 3.36]]}, {"site": "V2", "mean": 3.54, "tensor": [[3.42, 0, 0.05], [0, 3.65, 0], [0.04, 0, 3.56]]}, {"site": "O1", "mean": -1.69, "tensor": [[-1.44, 0, -0.6], [0, -0.93, 0], [-0.36, 0, -2.69]]}, {"site": "O2", "mean": -1.56, "tensor": [[-2.2, 0, 0.4], [0, -0.98, 0], [0.51, 0, -1.52]]}, {"site": "O3", "mean": -2.0, "tensor": [[-1.31, 0, 0.98], [0, -1.06, 0], [0.98, 0, -3.63]]}, {"site": "O4", "mean": -1.63, "tensor": [[-3.19, 0, -0.03], [0, -0.81, 0], [0.02, 0, -0.88]]}, {"site": "O5", "mean": -1.91, "tensor": [[-1.31, -0.03, 0.22], [0.03, -2.82, 1.01], [0.01, 1.1, -1.6]]}, {"site": "O6", "mean": -2.05, "tensor": [[-1.33, 0.82, -0.64], [1.08, -3.04, 1.31], [-0.64, 1.2, -1.8]]}], "infrared_active_frequencies_cm-1": [-44, 61, 74, 85, 94, 96, 110, 121, 131, 132, 141, 152, 152, 161, 178, 186, 187, 188, 209, 209, 217, 304, 324, 336, 341, 348, 372, 381, 382, 419, 426, 781, 806, 807, 835, 850, 877, 899, 921], "permittivity_that_each_adds": null, "other_optical_frequencies_cm-1": [53, 53, 66, 77, 84, 85, 101, 105, 116, 121, 125, 126, 136, 137, 146, 150, 152, 165, 175, 179, 187, 212, 213, 224, 323, 328, 350, 358, 368, 381, 386, 390, 392, 433, 781, 786, 807, 838, 849, 867, 889, 907], "highest_polar_longitudinal_frequency_cm-1": 940}, "ground_state": {"method": "r²SCAN", "program": "our DFT code", "energy_above_hull_meV_per_atom": 0, "magnetic_order_without_4f_moments": "none"}, "notes_on_the_results": {"notes": ["The static permittivity is too unsure to count as a result. A vibration at Γ is imaginary, at 44i cm⁻¹, so in r²SCAN the crystal would distort, unless zero-point motion or heat holds it. The ions' response holds only at a minimum. Moving the atoms along the vibration at 44i cm⁻¹ would lower the space group to P2_1. From the electrons and the real vibrations alone, the static permittivity would be 13.6 along b, and from 6.95 to 11.5 in the plane of a and c, with a mean of 10.7. That leaves out a polar vibration that came out imaginary or at zero, so a real crystal's value may be far higher for a field along that vibration's dipole.", "The lowest optical vibration's kinetic energy is 73% O, 11% Nd and 10% V, and the highest one's 74% O and 25% V.", "By site, the lowest vibration's kinetic energy is 45% O2, 21% O5 and 11% Nd.", "The structure's symmetry forbids piezoelectricity.", "The remaining notes are on the crystal's structure and ground state.", "Learned potentials relaxed some other structures of this formula and put them higher, and DFT didn't calculate them, so one may still be lower."]}, "run_times": {"this_property": ["Our DFT code, r²SCAN DFPT Γ-point phonons, permittivity and Born charges with their ground state (28 atoms, 24 k-points): 39 min on 16 vCPUs (Intel Xeon)."]}}